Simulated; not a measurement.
{"formula": "Sr5Al2Sb6", "space_group": "Pnma", "property": "point defect", "of": {"defect": "Ge on Sb's site", "site": ["Sb", "8d", 0.1731, 0.5557, 0.1703]}, "method": {"name": "HSE06 supercell at one k-point, with the atoms held where r²SCAN+rVV10 left them after a search in PBEsol, and corrected for its size", "program": "VASP 6.6.1, with our DFT code for the band gap and the permittivities, and pydefect 0.10.1 for the correction", "known_error": "Only two deep acceptors' levels were checked, which were 0.06 and 0.13 eV deeper than measured; it binds localised holes less deeply than our study in r²SCAN, by up to 2 eV in the widest gaps."}, "notes": ["Charges from +1 to −1 were calculated, in a supercell of 52 atoms whose images lie 10.4 Å apart. There, at one mean-value k-point, away from Γ, VASP relaxed twelve defect structures with PBEsol, and then, with r²SCAN+rVV10, the best at each charge that the defect held. A relaxation stops, often at its first step in the second functional, once it is predicted to gain under 4 meV more in the first or 8 meV in the second, and that gain is counted. One that runs out of steps may have up to 50 meV left. The size correction (after Kumagai and Oba) uses a static permittivity of 16 to 21 by axis. Of three sites it is on the one that is lowest at a charge of −1, by 0.07 and 0.52 eV in PBEsol. Its other charges were started only there, and on another site its levels may differ. Of the five sites that Sb has, only three were calculated.", "Only the nearest neighbours are listed, so longer bonds may be left out.", "The remaining notes are on the crystal's structure and ground state.", "Without spin–orbit coupling, a narrow gap in r²SCAN+rVV10 of a compound of Sb, Te, Hg or Tl can be too wide as well as too narrow."], "caution": "Some of these results are doubtful; see the notes after them.", "values": {"host_band_gap_eV": 1.29, "stable_charges": [0, -1], "further_charges_may_be_stable": true, "transition_levels": [{"charges": "0/-1", "above_valence_band_eV": 0.2, "below_conduction_band_eV": 1.1}]}, "structure": {"cell": {"a": 12.142, "b": 10.366, "c": 13.404}, "sites": [["Sr", "4c", 0.1618, 0.25, 0.1862], ["Sr", "8d", 0.0804, 0.0257, 0.763], ["Sr", "8d", 0.1688, 0.0212, 0.4648], ["Al", "4c", 0.3114, 0.25, 0.799], ["Al", "4c", 0.4216, 0.25, 0.5665], ["Sb", "4c", 0.1491, 0.25, 0.9359], ["Sb", "4c", 0.3549, 0.25, 0.3779], ["Sb", "4c", 0.4542, 0.25, 0.1213], ["Sb", "4c", 0.5018, 0.25, 0.9095], ["Sb", "8d", 0.1731, 0.5557, 0.1703]], "relaxed_in": "r²SCAN+rVV10", "starting_structure": "a calculated one from the Materials Project"}, "ground_state": {"method": "r²SCAN+rVV10", "program": "our DFT code", "energy_above_hull_meV_per_atom": 0, "magnetic_order": "none"}, "notes_on_the_results": {"notes": ["VASP then ran HSE06 on four of the defect's structures and on the perfect cell, with the atoms held. Those are the states that were stable in r²SCAN or might become so, and the hybrid hasn't tested any other charge. The valence-band top is the perfect cell's highest level, moved by r²SCAN's step from its k-point to the true top, and the gap of 1.3 eV is HSE06's by our DFT code. These values leave out spin–orbit coupling, which narrows the ground state's gap by 0.07 eV.", "As the Fermi level rises through the gap, the defect's charge goes from 0 to −1. (0/−1) lies 0.20 eV above the valence-band top and 1.10 eV below the conduction-band bottom. No positive state was found to be stable in the gap (but no starting structure put a second hole into the first one's distortion).", "Counting from the valence-band top, the study from r²SCAN+rVV10's energies, in the same gap, has (0/−1) at 0.22 eV. That study's energy at a charge of 0 isn't plain r²SCAN's, whose self-interaction tends to spread a carrier. The trapped hole's energy is taken from its orbital, as calculated in the same structure without that carrier.", "At a charge of −1, it has 2 Al at 2.47 to 2.53 Å and 2 Sr at 3.06 to 3.12 Å, where Sb had 2 Al at 2.66 to 2.70 Å and 2 Sr at 3.18 to 3.22 Å. At a charge of 0, with one unpaired electron and 55% of the atoms' spin on one Ge, it has 2 Al at 2.51 to 2.55 Å and 2 Sr at 3.18 Å, where Sb had 2 Al at 2.66 to 2.70 Å and 2 Sr at 3.18 to 3.22 Å.", "Another form of this crystal is 2 meV per atom lower, so this one may be unstable to a distortion that this supercell can't hold."]}, "run_times": {"this_property": ["Our DFT code, r²SCAN single point, 2 runs (52 atoms): 15 s (8 k-points) and 30 s (24 k-points) on 16 vCPUs (AMD EPYC).", "Our DFT code, r²SCAN single point with band energies, 4 runs (52 atoms): from 29 s (3×3×3 k-mesh, bands at 4 k-points) to 73 s (8 k-points, bands at 43 k-points) on 16 vCPUs (AMD EPYC), summing to 3.2 min.", "Our DFT code, HSE06 single point with band energies (52 atoms, 4 k-points, bands at 2 k-points): 38 min on 32 vCPUs (AMD EPYC).", "Our DFT code, r²SCAN DFPT Γ-point phonons, permittivity and Born charges with their ground state (52 atoms, 3×3×3 k-mesh, further k-points of its own for the field's response): 17 min on 16 vCPUs (AMD EPYC).", "pydefect, finite-size charge corrections, 22 runs: 2 to 5 s each on 4 vCPUs (AMD EPYC), summing to 63 s.", "Its runs, timed or not, include those on the perfect crystal, and the semilocal search for the defect's structures."]}}